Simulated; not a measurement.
{"formula": "Nb4C2AsP", "space_group": "P-6m2", "property": "optical response and colour of a metal", "method": {"name": "r²SCAN", "program": "dft", "known_error": "In our tests on 21 metals, its reflectance near 633 nm missed the measured one by 4 percentage points in the median, but by 19 to 28 in copper, TiN and AuAl₂, and in an earlier test by 38 in VN."}, "notes": ["The spectrum is that of independent particles, without local fields or spin–orbit coupling. The free electrons' damping isn't calculated, but taken as 0.1 eV. The transitions between bands are smeared by 0.1 eV, and their lifetimes, which would smooth peaks and dips, are left out.", "A reflectance is a flat surface's at normal incidence, and the colour is that of its mirror reflection in daylight. They and ε are means over polarisations. The film is free-standing and has that mean ε, and the sunlight is AM1.5G. The sphere is far smaller than the wavelength, and a value for a range is a mean over photon energy.", "The lowest plasmon is taken as the first energy at which ε₁ rises through zero with an ε₂ under 2, or under 5 if that zero is sharp. The strongest peak of energy loss can lie far higher. Over 8 eV ε₁ often grazes zero, so the plasmon can be many eV wide, and another zero could have counted. Its energy hasn't been tested against measurement."], "structure": {"cell": {"a": 3.321, "c": 11.736}, "sites": [["Nb", "2g", 0, 0, 0.3528], ["Nb", "2h", "1/3", "2/3", 0.159], ["C", "2i", "2/3", "1/3", 0.254], ["As", "1a", 0, 0, 0], ["P", "1d", "1/3", "2/3", 0.5]], "relaxed_in": "r²SCAN", "starting_structure": "a calculated one from the Open Quantum Materials Database"}, "values": {"unscreened_plasma_energy_of_free_electrons_eV": 5.03, "least_unscreened_plasma_energy_over_polarisations_eV": 4.91, "polarisation_of_plasmon_and_onset": "none, as they are those of the mean ε", "lowest_plasmon_eV": 21.78, "interband_onset_eV": null, "reflectance_percent": {"450 nm": 47, "550 nm": 52, "633 nm": 54, "650 nm": 54}, "permittivity_at_633_nm": {"ε1": -0.12, "ε2": 22}, "interband_ε2": {"0.5 eV": 27, "0.75 eV": 38, "1 eV": 40, "1.25 eV": 33, "1.5 eV": 26, "2 eV": 21, "3 eV": 15, "5 eV": 11}, "plasmonic_quality_−ε1/ε2_at_633_nm": 0.01, "colour_CIELAB": {"L*": 77, "a*": 1, "b*": 5, "C*": 5}, "sunlight_absorbed_by_an_opaque_piece_percent": 43, "daylight_through_a_10_nm_film_percent": 24, "width_of_hyperbolic_range_eV": 0.0, "absorption_of_a_small_sphere_in_water_um2_per_um3": {"400 to 700 nm": 13, "700 to 1350 nm": 5.2}, "mean_interband_ε2_from_800_to_2500_nm": 34}, "ground_state": {"method": "r²SCAN", "program": "dft", "energy_above_hull_meV_per_atom": 6, "magnetic_order": "none"}, "notes_on_the_results": {"notes": ["The free electrons' plasma energy is 5.03 eV (4.9 across c and 5.3 along c). The mean ε₁ first rises through zero at 1.74 eV, but with an ε₂ of 23 that is too damped to count as a plasmon. The lowest zero that is sharp, or has little loss, is the plasmon at 21.78 eV.", "Up to 8 eV, the mean ε₂ of the transitions between bands has a local peak of 39 at 1.0 eV. It is already over 1 at 0.3 eV, the lowest energy that is looked at, so no onset is given. A clear window, in which it stays under 1 just above the plasmon, is looked for only where the plasmon lies under 5 eV.", "At 633 nm, by axis, ε is 3.5 + 19i across c and −7.4 + 28i along c. Depending on the polarisation, it reflects 50% across c and 64% along c, a contrast of 14 points.", "The absorption of a small sphere of it in water has no strong, clear peak between 0.5 and 5 eV, but rises to 46 μm² per μm³ by 5 eV. The sphere's plasmon needs ε₁ near −3.5 and a small ε₂.", "From 1.60 eV to 3.98 eV, ε₁ is negative for one polarisation and positive for another, and that is the widest of several such stretches. But to count as hyperbolic it has to be larger in size than ε₂ in both, and no such range is 0.05 eV wide. Within that stretch it comes nearest at 3.60 eV, where ε is 6.2 + 15i across c and −3.0 + 13i along c."]}, "run_times": {"this_property": ["r²SCAN single point with independent-particle optics (8 atoms, 676 k-points, 98 bands, k·p interpolation between the k-points): 86 s on 4 vCPUs (AMD EPYC)."]}}